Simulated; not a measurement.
{"formula": "SrAg10Al2", "space_group": "Fmmm", "property": "relaxed structure and formation energy", "method": {"name": "r²SCAN", "program": "dft", "known_error": "On alloys and other crystals with few anions or none in our tests, it missed measured formation enthalpies by 0.05 eV per atom and volumes by 1.5% on average. Its competing phases and elements may have used any of our builds. Put on one zero, their energies agreed within 0.13 meV per atom in nine of ten, but about one magnetic run in fifty ended in another state."}, "notes": ["A learned potential took the relaxation's first steps, and DFT finished it. No distortion of lower symmetry was looked for, except any that an order of spins or orbitals brings, so the crystal may be unstable against one.", "The hull is built from a list of measured and predicted phases of these elements, in the same method. Most of those were relaxed by a learned potential and then loosely by DFT, which in a few left the potential's cell as it was.", "In our tests the cohesive energies of 22 transition metals missed by 0.4 eV per atom on average, and a compound carries its elements' errors in proportion.", "The states at the Fermi level are averaged over about 0.1 eV.", "A label such as Ag1 counts that element's sites, in the structure's order.", "The formation energy is relative to fcc Sr (ferromagnetic in r²SCAN, unlike the real metal; the moments lower that metal by about 8 meV per Sr atom), fcc Ag and fcc Al.", "Our list of phases has no other structure of this formula, so none was compared."], "values": {"formation_energy_eV_per_atom": -0.116, "energy_above_hull_meV_per_atom": 17, "cohesive_energy_eV_per_atom": 3.01, "band_gap_eV": 0.0, "states_at_fermi_level_per_eV_per_atom": 0.27, "unenhanced_sommerfeld_coefficient_mJ_per_K2_per_mol_of_atoms": 0.65, "density_g_per_cm3": 8.29, "volume_Å3_per_atom": 18.8, "magnetic_order": "none", "dimensions_of_bonding": 3, "is_polar": false, "nearest_neighbours_Å": {"Ag–Al": 2.7, "Ag–Ag": 2.71, "Sr–Ag": 3.33}, "neighbours": {"Sr": "16 Ag (4 at 3.33, 8 at 3.46 and 4 at 3.55 Å) and 4 Al at 3.70 Å", "Ag1": "10 Ag (2 at 2.71, 4 at 2.79 and 4 at 2.97 Å) and 2 Sr at 3.55 Å [icosahedron]", "Ag2": "2 Al at 2.70 Å, 8 Ag at 2.79 to 3.20 Å and 2 Sr at 3.46 Å [distorted icosahedron]", "Ag3": "2 Al at 2.82 Å, 11 Ag (7 at 2.86 to 2.97 and 4 at 3.37 to 3.38 Å) and 1 Sr at 3.33 Å", "Al": "8 Ag (4 at 2.70 and 4 at 2.82 Å), 2 Al at 2.71 Å and 2 Sr at 3.70 Å [icosahedron]"}, "lowest_mixture_of_other_formulas": [{"formula": "Sr2Ag6Al3", "space_group": "R-3c", "share_of_atoms": 0.423, "formation_energy_eV_per_atom": -0.286, "structure_is_by_analogy": true}, {"formula": "Ag", "share_of_atoms": 0.385}, {"formula": "Ag4Al", "space_group": "P2_13", "share_of_atoms": 0.192, "formation_energy_eV_per_atom": -0.062, "structure_is_by_analogy": true}], "energy_above_that_mixture_meV_per_atom": 17}, "structure": {"cell": {"a": 5.415, "b": 13.112, "c": 13.767}, "sites": [["Sr", "4a", 0, 0, 0], ["Ag", "8e", 0.25, 0.25, 0], ["Ag", "16m", 0, 0.1098, 0.3838], ["Ag", "16m", 0, 0.1725, 0.1771], ["Al", "8d", 0.25, 0, 0.25]], "relaxed_in": "r²SCAN", "before_relaxation": {"source": "a calculated one from the Alexandria database", "space_group": "Fmmm", "cell": {"a": 5.457, "b": 13.258, "c": 13.926}, "sites": [["Sr", "4a", 0, 0, 0], ["Ag", "8e", 0.25, 0.25, 0], ["Ag", "16m", 0, 0.1084, 0.3846], ["Ag", "16m", 0, 0.1716, 0.1776], ["Al", "8d", 0.25, 0, 0.25]]}}, "notes_on_the_results": {"notes": ["The relaxed crystal is itself among the listed phases, one from Alexandria.", "No lower state came from starting with parallel spins."]}, "run_times": {"relaxation_and_ground_state": ["The learned potential PET-MAD, first guess at the structure, which DFT may not use (13 atoms): 14 s on 4 vCPUs (Intel Xeon).", "r²SCAN single point, 2 runs (13 atoms): 15 s (160 k-points, light settings) and 17 s (45 k-points, spin-polarised) on 4 vCPUs (AMD EPYC).", "r²SCAN single point, 3 runs (13 atoms): from 9 s (160 k-points, spin-polarised, light settings) to 13 s (384 k-points) on 16 vCPUs (AMD EPYC), summing to 31 s.", "r²SCAN relaxation (13 atoms, 160 k-points, 5 steps): 11 s on 16 vCPUs (AMD EPYC).", "r²SCAN single point with band energies (13 atoms, 192 k-points, bands at 160 k-points): 25 s on 16 vCPUs (AMD EPYC).", "Together these used 21 vCPU-minutes."]}}